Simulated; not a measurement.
{"material": "amorphous In₅₅Ga₄₅ oxide", "family": "amorphous oxide semiconductors", "design": {"base": "In", "second": "Ga", "second_percent": 45, "third": null, "third_percent": 0, "fourth": null, "fourth_percent": 0}, "nominal_atomic_percent": {"Ga": 18.0, "In": 22.0, "O": 60.0}, "method": "One cell of this glass, which learned potentials quenched from the melt and DFT then relaxed. One cell's values scatter about the glass's. Springs kept the hot anions from pairing. So fast a quench leaves more disorder than a real glass has, and the composition may really crystallise or unmix. VASP then calculated the cells in r²SCAN+rVV10 at one k-point, without spin. A cell counts as relaxed if no force is over 0.15 eV/Å. A learned potential proposes how the ions follow a strain or a field, and directions in which it slides are pinned. That can leave one cell's modulus a fifth too high. The moduli are Voigt's averages, an upper bound. Neighbours are counted within 1.32 times the cation's usual distance to its three nearest anions, and their means are over the cations. The mean bond length averages each kind of bond's median. The formation energy is from the elements' crystals and molecules, whose runs had their own cutoff and k-meshes, with no correction. The electrons' responses are plain r²SCAN's. ε∞ is from our DFT code, by perturbation theory on a 3×3×3 mesh, with the cells as VASP had relaxed them. The ions' part of κ is VASP's, with Born charges from a finite field at one k-point. The spectrum is VASP's, of independent electrons on a 3×3×3 mesh, with the empty bands raised by HSE06's shift. Tauc's line is fitted where α is 30,000 to 200,000 per cm, and no gap is given where it ends well below the cells' lowest transitions. The index is at 633 nm, from our DFT code's ε∞, with that spectrum's dispersion.", "check_against_measurements": {"summary": "Against measurements on dense films and bulk glasses of oxides and oxynitrides, this method's mean error, and its root-mean-square error in a change, were: density 1% low and 5% (45 cases); Young's modulus 18% low and 21% (29 cases); index 1% high and 3% (34 cases); dielectric constant κ 3% low and 37% (76 cases); Tauc gap 13% low and 23% (31 cases, and 1 with no value). Over amorphous materials of all sorts, they were 1% high and 2% for 50 bond lengths, and 1% high and 13% for 53 coordination numbers. No formation energy or thermal conductivity was compared. Those cases had ε∞ from VASP's finite field at one k-point, so the index and κ with our DFT code's ε∞ haven't been compared with measurements.", "properties": {"density": {"bar": "met", "least_change_taken_as_resolved": "12%"}, "Young's modulus": {"bar": "missed, with an error in a change of 21% (23% among films), against a bar of 11% and 64% for predicting no change", "least_change_taken_as_resolved": "26%"}, "refractive index": {"bar": "missed, with an error in a change of 4.1% among films, against a bar of 3.5% and 19% for predicting no change", "least_change_taken_as_resolved": "7%"}, "dielectric constant κ": {"bar": "missed, with an error in a change of 37% (45% among films), against a bar of 15% and 90% for predicting no change", "least_change_taken_as_resolved": "57%"}, "mean bond length": {"bar": "missed, with an error in a change of 2.7% among films, against a bar of 2% and 22% for predicting no change", "least_change_taken_as_resolved": "4%"}, "mean coordination number": {"bar": "missed, with an error in a change of 13% (15% among films), against a bar of 10% and 69% for predicting no change", "least_change_taken_as_resolved": "17%"}}}, "atoms_in_the_cell": {"Ga": 18, "In": 22, "O": 60}, "density_g_per_cm3": 6.347, "youngs_modulus_gpa": 110.498, "mean_coordination": 5.3, "mean_bond_length_angstrom": 2.059, "formation_energy_ev_per_atom": -1.88, "static_dielectric_constant": 14.526, "refractive_index": 2.097, "bulk_modulus_gpa": 105.689, "shear_modulus_gpa": 41.674, "electronic_dielectric_constant": 4.193, "hse06_gap_between_levels_at_gamma_ev": 2.602, "failures": [], "structure_from_the_learned_potential": {"cubic_cell_side_angstrom": 10.784, "positions_angstrom": {"Ga": [[6.131, 0.418, 8.919], [7.916, 5.591, 10.487], [2.173, 3.993, 6.192], [2.196, 7.484, 1.823], [4.517, 9.299, 3.951], [4.873, 5.617, 0.485], [3.797, 3.899, 3.152], [9.707, 5.818, 2.15], [2.855, 7.203, 9.636], [0.53, 3.631, 3.154], [7.944, 2.04, 4.819], [8.954, 10.732, 6.955], [7.335, 3.115, 7.576], [9.876, 0.509, 3.197], [6.717, 7.093, 2.668], [5.783, 2.867, 10.556], [1.201, 6.672, 7.215], [6.529, 8.324, 10.376]], "In": [[1.99, 4.287, 0.439], [0.84, 9.422, 8.495], [9.474, 9.012, 1.242], [8.301, 7.658, 7.465], [6.379, 0.313, 1.748], [2.581, 0.9, 3.067], [10.622, 3.44, 8.636], [9.127, 2.759, 0.974], [9.842, 4.478, 5.616], [3.608, 10.268, 0.071], [3.028, 1.921, 8.549], [0.845, 1.166, 5.774], [5.096, 9.21, 7.077], [7.51, 9.688, 4.56], [0.578, 0.865, 10.692], [6.842, 5.768, 5.485], [4.554, 4.807, 8.112], [2.993, 6.841, 4.931], [10.458, 6.83, 9.927], [10.101, 7.678, 4.398], [6.674, 3.837, 2.767], [4.822, 1.608, 5.71]], "O": [[2.096, 0.342, 1.189], [0.76, 0.231, 3.911], [5.896, 5.725, 3.646], [4.635, 0.532, 7.744], [6.33, 4.683, 10.277], [2.969, 5.733, 6.913], [0.798, 3.2, 4.987], [5.29, 9.273, 9.353], [8.901, 9.079, 5.99], [9.307, 9.424, 3.349], [6.195, 8.694, 3.321], [10.43, 7.598, 7.973], [9.415, 5.0, 9.55], [2.94, 1.037, 5.096], [10.523, 5.267, 3.774], [6.815, 1.904, 6.261], [3.837, 8.593, 5.578], [1.52, 5.918, 9.794], [3.062, 5.833, 1.338], [10.711, 0.083, 7.432], [9.845, 2.42, 2.952], [5.634, 10.384, 5.253], [7.596, 7.209, 9.378], [7.624, 0.771, 3.441], [0.387, 7.481, 2.236], [9.104, 3.229, 7.158], [9.744, 2.009, 9.951], [5.107, 2.775, 3.871], [3.822, 3.191, 6.872], [0.568, 4.92, 7.092], [7.386, 9.528, 0.716], [6.771, 2.198, 9.063], [8.833, 6.303, 5.912], [2.312, 8.038, 8.094], [9.837, 0.339, 1.32], [5.253, 0.813, 10.66], [1.384, 2.462, 7.351], [2.944, 4.829, 4.472], [3.293, 7.993, 3.181], [6.407, 7.626, 6.513], [10.731, 8.994, 10.331], [4.875, 4.072, 1.576], [0.086, 4.378, 1.369], [1.49, 2.776, 9.98], [2.171, 0.106, 9.331], [2.839, 8.353, 0.283], [2.252, 3.032, 2.444], [4.421, 6.316, 9.566], [7.914, 3.857, 4.536], [1.028, 7.374, 5.491], [6.048, 7.021, 0.943], [6.989, 2.3, 1.204], [6.432, 4.699, 7.234], [4.138, 3.355, 9.696], [7.517, 10.28, 8.017], [9.088, 6.92, 0.688], [8.217, 4.663, 1.502], [4.434, 10.597, 2.527], [8.453, 6.88, 3.222], [9.326, 0.972, 5.401]]}}, "structure_relaxed_by_dft": {"cubic_cell_side_angstrom": 10.744, "positions_angstrom": {"Ga": [[6.11, 0.397, 8.908], [7.892, 5.553, 10.429], [2.182, 3.965, 6.168], [2.186, 7.421, 1.802], [4.472, 9.29, 3.928], [4.856, 5.581, 0.462], [3.8, 3.868, 3.132], [9.677, 5.803, 2.132], [2.881, 7.196, 9.583], [0.542, 3.634, 3.137], [7.928, 2.052, 4.81], [8.931, 0.0, 6.958], [7.31, 3.111, 7.565], [9.798, 0.506, 3.23], [6.664, 7.076, 2.658], [5.724, 2.844, 10.561], [1.226, 6.645, 7.188], [6.488, 8.279, 10.318]], "In": [[2.019, 4.214, 0.405], [0.876, 9.384, 8.424], [9.407, 9.004, 1.234], [8.277, 7.692, 7.449], [6.366, 0.298, 1.767], [2.528, 0.893, 3.043], [10.59, 3.398, 8.613], [9.102, 2.707, 0.967], [9.821, 4.472, 5.607], [3.575, 10.245, 0.13], [3.021, 1.899, 8.538], [0.862, 1.152, 5.757], [4.984, 9.169, 7.064], [7.456, 9.61, 4.601], [0.497, 0.744, 10.599], [6.843, 5.781, 5.448], [4.56, 4.788, 8.083], [3.0, 6.801, 4.89], [10.448, 6.814, 9.917], [10.06, 7.641, 4.395], [6.67, 3.829, 2.761], [4.814, 1.598, 5.697]], "O": [[2.006, 0.319, 1.184], [0.739, 0.193, 3.905], [5.822, 5.708, 3.637], [4.617, 0.53, 7.716], [6.302, 4.648, 10.204], [2.99, 5.716, 6.873], [0.801, 3.176, 4.965], [5.248, 9.238, 9.309], [8.922, 9.082, 5.989], [9.247, 9.356, 3.344], [6.162, 8.709, 3.266], [10.427, 7.589, 7.971], [9.413, 4.982, 9.511], [2.935, 1.019, 5.067], [10.499, 5.278, 3.774], [6.813, 1.867, 6.263], [3.756, 8.584, 5.548], [1.545, 5.9, 9.742], [3.07, 5.778, 1.32], [10.693, 0.132, 7.448], [9.795, 2.436, 2.967], [5.588, 10.344, 5.241], [7.554, 7.163, 9.312], [7.604, 0.745, 3.468], [0.372, 7.435, 2.189], [9.083, 3.198, 7.133], [9.649, 1.955, 9.879], [5.115, 2.753, 3.864], [3.848, 3.174, 6.856], [0.576, 4.899, 7.077], [7.344, 9.506, 0.679], [6.698, 2.199, 9.036], [8.824, 6.308, 5.923], [2.373, 8.032, 8.027], [9.725, 0.376, 1.341], [5.208, 0.831, 10.641], [1.404, 2.456, 7.325], [2.907, 4.796, 4.43], [3.3, 7.947, 3.141], [6.405, 7.686, 6.412], [10.686, 9.081, 10.288], [4.883, 4.015, 1.548], [0.113, 4.38, 1.356], [1.441, 2.691, 9.959], [2.199, 0.072, 9.285], [2.83, 8.322, 0.284], [2.257, 3.007, 2.411], [4.454, 6.324, 9.502], [7.887, 3.878, 4.537], [1.04, 7.352, 5.463], [6.022, 6.984, 0.927], [6.974, 2.273, 1.227], [6.426, 4.704, 7.189], [4.053, 3.388, 9.71], [7.541, 10.228, 8.054], [9.034, 6.925, 0.672], [8.194, 4.639, 1.479], [4.383, 10.571, 2.477], [8.389, 6.822, 3.237], [9.327, 0.993, 5.385]]}}, "run_times": ["r²SCAN response to a field in our DFT code, 4 runs (100 atoms): 26 to 33 s each on one H100."]}